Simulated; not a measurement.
{"formula": "Sr3Mo2O7", "space_group": "I4/mmm", "property": "magnetic ground state among collinear orders", "method": {"name": "r²SCAN", "program": "dft", "known_error": "On oxides and halides that come out as metals without a U in our tests, it told rightly whether a magnet has a net moment or is an antiferromagnet in 25 of 44, and gave moments to 32 of 38 that have no magnetic order. Its competing phases and elements may have used any of our builds. Put on one zero, their energies agreed within 0.13 meV per atom in nine of ten, but about one magnetic run in fifty ended in another state."}, "notes": ["The moments are spins alone, and a site's is that within a sphere whose radius is about 0.4 of its atom's shortest bond. That holds only a third to three quarters of a 4d or 5d ion's spin.", "A label such as O2 counts that element's sites, in the structure's order.", "Without a U, r²SCAN can turn an insulating oxide or halide with moments into a metal.", "r²SCAN can give a metal moments that are too large, or that the real one lacks, and can choose the wrong order."], "caution": "Some of these results are doubtful; see the notes after them.", "structure": {"cell": {"a": 3.958, "c": 20.765}, "sites": [["Sr", "2a", 0, 0, 0], ["Sr", "4e", 0, 0, 0.1865], ["Mo", "4e", 0, 0, 0.4023], ["O", "2b", 0, 0, 0.5], ["O", "4e", 0, 0, 0.3033], ["O", "8g", 0, 0.5, 0.097]], "relaxed_in": "r²SCAN", "starting_structure": "a calculated one from the Materials Project"}, "values": {"magnetic_order": "antiferromagnetic", "kind_of_order_is_decided_in_this_method": true, "net_moment_μB_per_formula_unit": 0.0, "site_moments_μB": {"Mo": [0.82, -0.82], "O2": [0.05, -0.05]}, "list_of_orders": [{"order": "the ground state's order (spins opposed in half of the Mo–Mo pairs at 3.94 Å, all at 4.06 Å, none at 6.89 Å and half at 6.93 Å)", "energy_meV_per_magnetic_atom": -107}, {"order": "spins opposed in none of the Mo–Mo pairs at 3.94 Å, all at 4.06 Å, all at 6.89 Å and none at 6.93 Å", "energy_meV_per_magnetic_atom": -73}, {"order": "spins opposed in none of the Mo–Mo pairs at 3.94 Å, all at 4.06 Å, all at 6.89 Å and all at 6.93 Å", "energy_meV_per_magnetic_atom": -70}, {"order": "spins opposed in half of the Mo–Mo pairs at 3.94 Å, none at 4.06 Å, all at 6.89 Å and half at 6.93 Å", "energy_meV_per_magnetic_atom": -52}, {"order": "spins opposed in all of the Mo–Mo pairs at 3.94 Å, all at 4.06 Å, all at 6.89 Å and half at 6.93 Å", "energy_meV_per_magnetic_atom": -40}, {"order": "parallel spins (0.4 μB on Mo)", "energy_meV_per_magnetic_atom": 0}]}, "ground_state": {"method": "r²SCAN", "program": "dft", "energy_above_hull_meV_per_atom": 0}, "notes_on_the_results": {"notes": ["By their coarse meshes of k-points, the list's energies can be several meV off.", "Spins are opposed in half of the Mo–Mo pairs at 3.96 Å and in all at 4.06 Å. The pairs that O bridges at over 140° are Mo–O–Mo at 3.96 Å (179°), half opposed; and Mo–O–Mo at 4.06 Å (180°), all opposed.", "This is the lowest state found from 13 collinear starts. The list's distances and energies, per Mo, are from rougher runs with fewer k-points, on the structure relaxed from parallel spins. With the two compared states relaxed and with the full k-points, this state lies 135 meV per Mo below parallel spins. The list leaves out further states, from −50 up.", "In its magnetic order, a distortion strains the crystal by up to 1.0%, which is averaged out in the structure that is given. Before that averaging, Mo has 6 O at 1.96 to 2.06 Å."]}}